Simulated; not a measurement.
{"formula": "CuAgIn2", "space_group": "Amm2", "property": "plasma frequency and Fermi velocity", "method": {"name": "r²SCAN", "program": "The DFT code and BoltzTraP2 26.3.1", "known_error": "In our tests on 28 metals, its plasma frequencies missed the measured ones by 13% in the median and were mostly too high, most of all in the magnets Fe and FeSn, at 1.7 and 2.6 times the measured."}, "notes": ["BoltzTraP2 interpolated the bands from 730 irreducible k-points. The sums over the Fermi surface are at 300 K, without spin–orbit coupling. The plasma frequency is Drude's, unscreened. All electrons are taken to have one mean free path λ, which isn't calculated. Correlations that make electrons heavier are left out."], "values": {"plasma_frequency_eV": 7.79, "rms_fermi_velocity_1e5_m_per_s": 12.2, "resistivity_times_mean_free_path_1e-16_ohm_m2": 10.3, "lowest_plasma_frequency_eV": 7.26, "highest_plasma_frequency_eV": 8.21, "resistivity_times_mean_free_path_along_best_axis_1e-16_ohm_m2": 9.26, "resistivity_times_mean_free_path_along_worst_axis_1e-16_ohm_m2": 11.8}, "structure": {"cell": {"a": 4.335, "b": 3.45, "c": 10.32}, "sites": [["Cu", "2a", 0, 0, 0], ["Ag", "2b", 0.5, 0, 0.1531], ["In", "2a", 0, 0, 0.7368], ["In", "2b", 0.5, 0, 0.4281]], "relaxed_in": "r²SCAN", "starting_structure": "a calculated one from the Alexandria database"}, "ground_state": {"method": "r²SCAN", "program": "dft", "energy_above_hull_meV_per_atom": 101, "magnetic_order": "none"}, "notes_on_the_results": {"notes": ["The plasma frequency is 8.21 eV along a, 7.86 along b and 7.26 along c, with a root mean square of 7.79. On their own k-mesh, these sums have 0.30 states per eV and atom at the Fermi level.", "The resistivity times λ is 9.26 × 10⁻¹⁶ Ω m² along a, 10.2 along b and 11.8 along c, with a harmonic mean of 10.3.", "The remaining notes are on the crystal's structure and ground state.", "The crystal's relaxation began in space group Pm with 4 atoms in the primitive cell, and ended within 0.03 Å of the higher symmetry of space group Amm2."]}, "run_times": {"this_property": ["r²SCAN single point with band energies, 2 runs (4 atoms, 588 k-points): 23 s (bands at 273 k-points) and 29 s (bands at 320 k-points) on 4 vCPUs (AMD EPYC).", "r²SCAN single point with band energies (4 atoms, 588 k-points, bands at 730 k-points): 10 s on 16 vCPUs (AMD EPYC).", "BoltzTraP2, band interpolation and Boltzmann transport, 2 runs (4 atoms, 4 bands): 6 s (273 irreducible k-points) and 9 s (730 irreducible k-points) on 4 vCPUs (AMD EPYC).", "Together these used 7.1 vCPU-minutes."]}}